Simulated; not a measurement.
{"material": "amorphous SiO₂/largely crystalline HfO₂ with an oxide layer of Li, at 3.6×10¹⁴ cations/cm²", "family": "thinner and thicker dipole layers between amorphous silica and largely crystalline hafnia", "design": {"dopant": "Li", "codopant": null, "share": 50, "cations": 4}, "added_cations_1e14_per_cm2": {"Li": 3.63}, "method": "Learned potentials made this structure. NEP89 quenched the two films, and PET-MAD relaxed them, and then, with every mass set to 25 u, melted the middle of the stack at 5000 K, held it at 3200 K for 4.5 ps, cooled it to 1400 K in 9 ps and then to 100 K, and relaxed it. r²SCAN at 500 eV (PAW, Γ point, dipole correction) then relaxed it for up to 12 steps, towards 0.12 eV/Å. Atoms tagged 0 stayed where the potentials put them, and those tagged 2 moved as one body. The undoped stacks' and crystalline oxides' values were calculated beforehand in the DFT code, with the same PAW files. A threshold shift is the vacuum step of a blank, which is the same stack with a layer of HfO₂, less this stack's. The blank's layer has as many cations as this one. What HSE06 adds to the blank is taken from a blank with eight. No cell was tested for whether bonds still join the silica to the hafnia.", "check_against_measurements": "At this dose the method failed its check. With La, Al and Y, mean shifts from the blank were 0.165 V off, where predicting no shift gives 0.166, though the three came out in the measured order. From the stack with no layer, which wasn't the check's zero, they were 0.05 V off. The measured values were interpolated or scaled from other doses, and the other elements and quantities are unchecked at this one. No measured shift was compared for Li.", "limits": "There is no silicon channel, gate metal or fixed charge, and the layer was put at the interface by hand. The potentials have no explicit long-range electrostatics. PET-MAD's energies favour large dipoles more than r²SCAN's do, so it probably exaggerates differences between layers. The slab's free faces can set its gap. The melt's height is fixed by an assumed volume for each oxide, which the added thickness mostly repeats.", "note": "This is one small glass. Its step scatters from glass to glass by 0.6 to 1.2 V, depending on the layer, so only the mean of many is a prediction. A state's shares are as the DFT code divides it among the atoms, and another division would give other shares.", "zero_of_the_shifts": "The blank only adds HfO₂ to HfO₂, which should shift nothing, yet its vacuum step lies 0.21 ± 0.05 V from that of the stack with no layer, for an unknown cause. So the zero of these shifts is unsure by about that much, and those from the blank were mostly more negative than the measured ones.", "threshold_shift_of_all_cells_V": {"mean": -0.721, "standard_error": 0.085, "cells": 127, "mean_from_the_stack_with_no_layer": -0.509}, "r2SCAN": {"vacuum_step_hafnia_less_silica_eV": -1.131, "slab_gap_eV": 4.19, "highest_filled_state_shares": {"O": 0.92, "Si": 0.04, "Hf": 0.0, "Li": 0.03}, "lowest_empty_state_shares": {"O": 0.41, "Si": 0.01, "Hf": 0.58, "Li": 0.0}, "threshold_shift_V": -0.198, "largest_force_left_eV_per_angstrom": 0.084, "dopants": {"Li": {"effective_coordination_number": 2.9, "oxygen_bond_angstrom": 1.88, "share_of_its_oxygens_on_Si": 0.83, "share_of_its_oxygens_on_Hf": 0.33}}, "Si_O_Si_bridges": 42, "oxygens_on_one_Si": 11, "O_O_bonds": 0}, "structure_from_the_learned_potentials": {"cell_angstrom": [10.5, 10.5, 27.0], "elements": "O Si O O Si O O O Si O O O Si Si O O Si O O Si Si Si O O O O O O O Si Si O O Si O Si Si O Si O O O O O O O Si O O Si O Si O Si O Si O O O Si O O O Si O O Si Si O O O O O O Hf O O Hf O Hf O Hf O O Hf O O O O O O Hf O O Hf Hf O O Hf O Hf O O O O O O Hf Hf Hf O Hf O Hf Hf O Hf O O O O Hf O O O Hf Hf O O Hf O O O Hf O O Hf O O O Hf O O O O Li O Li Li Li", "tags": "111010011110011110000000011011011100110100001000111110100110100100001011222122221211212122112121111122112111112221121122112212211222121112221221111111", "positions_angstrom": [[0.251, 5.746, 12.321], [8.414, 0.244, 14.179], [6.0, 6.216, 9.141], [5.727, 4.44, 7.351], [4.933, 8.86, 11.231], [9.86, 3.636, 5.951], [4.069, 10.345, 7.69], [9.046, 9.08, 10.726], [0.537, 1.679, 13.054], [6.875, 3.922, 9.752], [5.838, 7.926, 12.174], [3.89, 1.062, 5.347], [5.192, 7.603, 6.135], [5.843, 1.187, 10.868], [0.903, 4.678, 10.023], [3.217, 5.769, 9.186], [1.609, 5.994, 9.331], [2.062, 2.992, 5.7], [9.553, 6.292, 6.109], [6.739, 4.906, 8.508], [4.602, 10.347, 6.144], [10.162, 10.208, 6.577], [0.714, 2.523, 7.887], [4.682, 3.587, 5.263], [3.867, 2.398, 7.606], [7.178, 6.993, 14.236], [1.879, 0.928, 12.414], [0.279, 1.008, 5.78], [8.838, 2.287, 9.012], [8.794, 8.932, 9.239], [3.622, 2.554, 5.986], [1.378, 7.18, 10.452], [0.596, 3.205, 12.42], [6.299, 8.217, 13.701], [6.201, 0.14, 6.312], [4.479, 6.776, 8.979], [1.251, 7.064, 12.096], [0.261, 1.269, 10.375], [4.22, 1.172, 8.632], [3.292, 0.906, 9.867], [7.399, 4.626, 5.375], [4.439, 8.884, 5.437], [8.222, 4.952, 7.822], [5.248, 6.187, 5.34], [5.661, 1.569, 9.298], [1.017, 6.368, 7.816], [5.783, 4.693, 5.758], [9.318, 7.638, 8.445], [2.683, 6.836, 12.876], [0.068, 4.375, 11.405], [3.652, 9.518, 12.105], [3.499, 0.611, 12.628], [7.34, 1.374, 14.477], [8.778, 4.847, 6.275], [5.919, 10.067, 10.863], [7.301, 9.563, 6.814], [8.658, 9.953, 6.036], [0.74, 2.07, 14.593], [0.796, 8.426, 12.851], [10.303, 7.266, 7.2], [4.706, 1.529, 12.044], [10.142, 0.188, 8.131], [4.367, 7.405, 7.505], [8.052, 2.948, 10.267], [7.586, 9.566, 8.417], [0.325, 8.695, 6.546], [10.347, 1.604, 8.898], [0.586, 2.57, 6.272], [9.055, 3.944, 11.094], [6.732, 8.081, 6.412], [7.279, 1.876, 11.238], [4.326, 7.996, 10.036], [8.904, 9.449, 19.723], [5.404, 6.726, 19.922], [1.905, 8.2, 21.308], [7.083, 2.955, 17.874], [3.646, 1.805, 21.732], [0.151, 0.364, 20.202], [5.397, 4.197, 19.725], [0.151, 5.613, 20.208], [0.182, 5.431, 18.102], [5.406, 8.2, 21.312], [3.635, 4.999, 18.052], [9.16, 10.374, 15.642], [7.152, 0.362, 20.209], [1.807, 7.781, 15.672], [7.15, 1.802, 21.737], [2.324, 2.421, 16.706], [0.154, 9.496, 21.675], [1.902, 6.726, 19.92], [9.153, 7.75, 15.873], [8.911, 3.879, 17.655], [1.901, 1.476, 19.916], [7.565, 9.395, 13.681], [8.898, 2.949, 21.313], [2.023, 9.061, 17.597], [3.759, 8.089, 17.556], [5.483, 10.471, 16.194], [6.957, 1.486, 16.478], [5.737, 5.375, 15.986], [1.899, 2.948, 21.309], [7.157, 9.496, 21.685], [1.864, 10.409, 16.137], [1.378, 5.002, 15.829], [3.654, 7.056, 21.732], [3.655, 0.128, 18.056], [5.092, 2.526, 16.421], [5.474, 4.247, 17.536], [0.316, 1.448, 16.513], [2.857, 8.378, 14.099], [0.151, 1.801, 21.733], [3.652, 5.613, 20.207], [8.903, 6.727, 19.921], [3.68, 1.029, 16.168], [1.851, 4.146, 17.583], [8.901, 1.479, 19.919], [0.215, 6.565, 16.395], [0.234, 8.07, 17.815], [3.656, 9.498, 21.683], [0.155, 7.054, 21.736], [9.679, 0.67, 13.098], [8.983, 9.215, 17.432], [5.409, 9.447, 19.727], [5.402, 1.475, 19.923], [9.018, 5.203, 16.086], [8.905, 8.2, 21.309], [7.151, 5.612, 20.21], [0.214, 2.902, 17.934], [3.569, 0.38, 14.219], [3.651, 0.362, 20.206], [7.142, 4.244, 21.686], [1.908, 9.447, 19.722], [4.858, 8.365, 14.48], [5.398, 2.95, 21.311], [7.337, 0.097, 17.994], [0.009, 0.095, 18.023], [5.384, 9.161, 17.678], [8.893, 4.199, 19.728], [7.156, 7.052, 21.737], [1.899, 4.197, 19.726], [7.387, 6.422, 16.181], [0.144, 4.244, 21.682], [3.647, 4.247, 21.683], [7.23, 5.426, 18.088], [8.928, 2.287, 16.381], [0.994, 3.991, 14.335], [7.083, 8.103, 17.326], [8.92, 7.895, 13.958], [10.242, 9.792, 11.822], [1.806, 0.494, 10.519]]}, "structure_after_r2SCAN": {"cell_angstrom": [10.5, 10.5, 27.0], "elements": "O Si O O Si O O O Si O O O Si Si O O Si O O Si Si Si O O O O O O O Si Si O O Si O Si Si O Si O O O O O O O Si O O Si O Si O Si O Si O O O Si O O O Si O O Si Si O O O O O O Hf O O Hf O Hf O Hf O O Hf O O O O O O Hf O O Hf Hf O O Hf O Hf O O O O O O Hf Hf Hf O Hf O Hf Hf O Hf O O O O Hf O O O Hf Hf O O Hf O O O Hf O O Hf O O O Hf O O O O Li O Li Li Li", "tags": "111010011110011110000000011011011100110100001000111110100110100100001011222122221211212122112121111122112111112221121122112212211222121112221221111111", "positions_angstrom": [[0.534, 5.696, 12.367], [8.748, 0.273, 14.051], [6.002, 6.213, 9.125], [5.727, 4.44, 7.351], [5.176, 8.836, 11.179], [9.86, 3.636, 5.951], [4.069, 10.345, 7.69], [8.935, 9.078, 10.736], [0.86, 1.663, 12.952], [6.954, 3.972, 9.792], [6.138, 7.925, 12.096], [3.89, 1.062, 5.347], [5.192, 7.603, 6.135], [6.05, 1.181, 10.718], [0.94, 4.698, 9.983], [3.226, 5.782, 9.189], [1.622, 6.033, 9.331], [2.062, 2.992, 5.7], [9.553, 6.292, 6.109], [6.739, 4.906, 8.508], [4.602, 10.347, 6.144], [10.162, 10.208, 6.577], [0.714, 2.523, 7.887], [4.682, 3.587, 5.263], [3.867, 2.398, 7.606], [7.676, 7.111, 14.144], [2.157, 0.857, 12.323], [0.279, 1.008, 5.78], [8.911, 2.381, 9.002], [8.748, 8.893, 9.251], [3.622, 2.554, 5.986], [1.405, 7.225, 10.435], [0.855, 3.173, 12.314], [6.726, 8.265, 13.577], [6.201, 0.14, 6.312], [4.479, 6.776, 8.979], [1.253, 7.203, 12.1], [0.323, 1.202, 10.348], [4.22, 1.172, 8.632], [3.36, 0.9, 9.91], [7.399, 4.626, 5.375], [4.439, 8.884, 5.437], [8.222, 4.952, 7.822], [5.248, 6.187, 5.34], [5.722, 1.559, 9.178], [1.017, 6.368, 7.816], [5.783, 4.693, 5.758], [9.318, 7.638, 8.445], [2.687, 7.307, 12.891], [0.228, 4.387, 11.418], [3.967, 9.542, 12.086], [3.794, 0.664, 12.449], [7.825, 1.518, 14.395], [8.778, 4.847, 6.275], [6.101, 10.061, 10.723], [7.301, 9.563, 6.814], [8.658, 9.953, 6.036], [1.247, 2.023, 14.467], [0.37, 8.39, 12.676], [10.303, 7.266, 7.2], [4.951, 1.618, 11.866], [10.142, 0.188, 8.131], [4.367, 7.405, 7.505], [8.175, 3.036, 10.285], [7.586, 9.566, 8.417], [0.325, 8.695, 6.546], [10.347, 1.604, 8.898], [0.586, 2.57, 6.272], [9.188, 3.968, 11.164], [6.732, 8.081, 6.412], [7.466, 1.849, 11.142], [4.426, 7.983, 10.058], [9.645, 9.359, 19.578], [6.146, 6.636, 19.778], [2.647, 8.11, 21.163], [7.824, 2.884, 17.763], [4.388, 1.715, 21.587], [0.893, 0.274, 20.057], [6.139, 4.107, 19.581], [0.893, 5.523, 20.064], [0.915, 5.341, 17.957], [6.148, 8.11, 21.168], [4.371, 4.909, 17.902], [9.381, 10.281, 15.525], [7.894, 0.272, 20.064], [2.493, 7.659, 15.686], [7.892, 1.712, 21.592], [3.003, 2.3, 16.544], [0.896, 9.406, 21.53], [2.644, 6.636, 19.776], [9.835, 7.685, 15.728], [9.636, 3.822, 17.512], [2.643, 1.386, 19.771], [7.834, 9.527, 13.482], [9.64, 2.859, 21.168], [2.694, 8.932, 17.477], [4.456, 7.993, 17.505], [6.192, 10.389, 16.054], [7.698, 1.393, 16.409], [6.494, 5.212, 15.795], [2.64, 2.858, 21.165], [7.899, 9.406, 21.541], [2.643, 10.165, 15.847], [2.054, 4.896, 15.687], [4.396, 6.966, 21.587], [4.331, 0.049, 17.891], [5.782, 2.432, 16.386], [6.211, 4.169, 17.396], [1.054, 1.416, 16.404], [3.377, 8.657, 14.203], [0.892, 1.711, 21.588], [4.394, 5.523, 20.062], [9.645, 6.637, 19.776], [4.429, 0.974, 16.017], [2.584, 4.074, 17.42], [9.643, 1.389, 19.775], [0.89, 6.48, 16.257], [0.88, 7.962, 17.711], [4.398, 9.408, 21.539], [0.897, 6.964, 21.592], [10.008, 0.7, 13.027], [9.626, 9.105, 17.291], [6.151, 9.357, 19.582], [6.144, 1.385, 19.778], [9.709, 5.119, 15.918], [9.647, 8.11, 21.165], [7.893, 5.522, 20.066], [0.952, 2.836, 17.816], [4.072, 0.5, 14.042], [4.393, 0.272, 20.061], [7.884, 4.154, 21.542], [2.65, 9.357, 19.578], [5.321, 8.409, 14.441], [6.14, 2.86, 21.167], [8.018, -0.013, 17.919], [0.767, -0.025, 17.798], [6.071, 9.075, 17.546], [9.634, 4.109, 19.584], [7.898, 6.962, 21.593], [2.64, 4.107, 19.582], [8.073, 6.346, 15.993], [0.886, 4.154, 21.538], [4.389, 4.157, 21.539], [7.969, 5.364, 17.93], [9.667, 2.186, 16.301], [1.521, 3.968, 14.175], [7.753, 7.998, 17.196], [9.448, 7.996, 13.806], [10.202, 9.86, 11.658], [1.86, 0.333, 10.442]]}, "run_times": ["melt and quench of 2 cells with the learned potential PET-MAD, 64 runs (150 atoms): 2,123 to 4,184 s each on 4 vCPUs (AMD EPYC, Intel Xeon).", "r²SCAN relaxation, 127 runs (150 atoms): 63 to 584 s each on 16 vCPUs (AMD EPYC, Intel Xeon).", "HSE06 single point, 4 runs (150 atoms): 293 to 664 s each on 16 vCPUs (AMD EPYC)."]}